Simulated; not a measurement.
{"formula": "C30H30O6S2", "space_group": "C2", "property": "band gap under pressure", "method": {"name": "r²SCAN+rVV10, from cells of slightly less and more volume with the shape and atoms relaxed, at 0 K", "program": "dft", "known_error": "In our tests of r²SCAN on nine mostly stiff crystals without moments, the gap's dE/d ln V was on average 1.0 eV from the measured one and its dE/dP 7 meV per GPa, though a soft crystal's error per GPa can be many times that."}, "notes": ["The remaining notes are on the crystal's structure and ground state.", "In a crystal of molecules, the gap in r²SCAN+rVV10 was typically 35 to 45% narrower than by G₀W₀ in our tests."], "caution": "Some of these results are doubtful; see the notes after them.", "structure": {"cell": {"a": 13.338, "b": 10.457, "c": 9.907, "beta": 113.39}, "sites": [["C", "4c", 0.0594, 0.0107, 0.0447], ["C", "4c", 0.0704, 0.742, 0.3758], ["C", "4c", 0.0828, 0.8524, 0.7838], ["C", "4c", 0.111, 0.1061, 0.1478], ["C", "4c", 0.1227, 0.9104, 0.0276], ["C", "4c", 0.1432, 0.4898, 0.1896], ["C", "4c", 0.1623, 0.3836, 0.4266], ["C", "4c", 0.1754, 0.5791, 0.1109], ["C", "4c", 0.171, 0.1374, 0.6659], ["C", "4c", 0.2018, 0.4741, 0.3412], ["C", "4c", 0.223, 0.1016, 0.2312], ["C", "4c", 0.2044, 0.0479, 0.5886], ["C", "4c", 0.2149, 0.5, 0.7833], ["C", "4c", 0.2336, 0.9043, 0.1162], ["C", "4c", 0.2324, 0.1539, 0.8151], ["H", "4c", 0.0332, 0.9391, 0.7429], ["H", "4c", 0.0615, 0.1839, 0.1603], ["H", "4c", 0.1048, 0.823, 0.4496], ["H", "4c", 0.0837, 0.4156, 0.4253], ["H", "4c", 0.0901, 0.6542, 0.4399], ["H", "4c", 0.0705, 0.4324, 0.1342], ["H", "4c", 0.1038, 0.738, 0.2914], ["H", "4c", 0.0983, 0.1951, 0.612], ["H", "4c", 0.1285, 0.5922, -0.0058], ["H", "4c", 0.1274, 0.4951, 0.7204], ["H", "4c", 0.1471, 0.2883, 0.378], ["H", "4c", 0.1681, 0.8702, 0.8024], ["H", "4c", 0.1582, 0.0371, 0.471], ["H", "4c", 0.22, 0.3762, 0.5407], ["H", "4c", 0.2631, 0.1781, 0.3073], ["O", "4c", 0.0459, 0.7514, 0.689], ["O", "4c", 0.072, 0.3035, 0.8163], ["O", "4c", 0.0775, 0.8176, 0.923], ["S", "4c", 0.1886, 0.2737, 0.9115]], "relaxed_in": "r²SCAN+rVV10", "starting_structure": "a measured one from the Crystallography Open Database"}, "values": {"gap_slope_with_pressure_meV_per_GPa": null, "gap_slope_with_log_volume_eV": null, "least_direct_gap_slope_with_log_volume_eV": null, "hydrostatic_bulk_modulus_GPa": null}, "ground_state": {"method": "r²SCAN+rVV10", "program": "dft", "energy_above_hull_meV_per_atom": 228, "band_gap_eV": 3.56, "magnetic_order": "none"}, "notes_on_the_results": {"notes": ["Under pressure the structure rearranges, with atoms moving by up to 0.13 Å, so the numbers that follow may be far off, and don't count as results. With 2% less and more volume (steps of 0.02 in ln V), and the shape and atoms relaxed, the pressure changes by +0.26 and −0.19 GPa, which is a bulk modulus of 11.1 GPa. Each 1% of volume changes a by 0.09%, b by 0.27% and c by 0.35%, and the angles too. The r²SCAN+rVV10 gap changes by −17 meV when squeezed and by +15 meV when stretched, so dE/d ln V is 0.79 eV and dE/dP is −71.4 meV per GPa. The least direct gap changes by −19 meV when squeezed and by +18 meV when stretched, so its dE/d ln V is 0.93 eV and its dE/dP is −83.6 meV per GPa.", "Its elastic constants didn't settle whether the structure is mechanically stable, and these results are for it with its symmetry kept.", "The remaining notes are on the crystal's structure and ground state.", "Its volume ends 9% smaller than in the measured structure from which it began. The calculation leaves out thermal and zero-point expansion."]}, "run_times": {"this_property": ["r²SCAN+rVV10 relaxation in a fixed cell, 9 runs (68 atoms, 60 k-points): from 33 s (1 step) to 4.2 min (10 steps) on 16 vCPUs, summing to 22 min.", "r²SCAN+rVV10 single point with band energies, 3 runs (68 atoms, 18 k-points, bands at 40 k-points): 19 to 47 s each on 16 vCPUs, summing to 1.8 min.", "Together these used 6.4 vCPU-hours."]}}